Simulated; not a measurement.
{"formula": "Pd4PtAu3", "space_group": "I4/mmm", "property": "orbital make-up of the electronic states", "method": {"name": "r²SCAN, with Löwdin's projections of the states", "program": "our DFT code", "known_error": "In our tests on 61 crystals, our DFT code and VASP agreed within 0.05 eV on a centre and 1 point on a share nine times in ten, but another choice of orbitals often changes a share by 10 to 60% of itself, and typically moves a centre by 0.1 eV, or by 0.3 for an early metal's d and 0.7 for a metal's p."}, "notes": ["Our DFT code projects the states on free atoms' orbitals, made orthogonal by Löwdin's method, and our own script averages over energy, so counts and shares are approximate.", "A shell's centre is the mean energy of the middle 80% of its filled states, over all its element's atoms, and its marks are the means around their 10% and 90% points. Its count includes its share of the bonds, so a formally empty shell has one too.", "Energies are from the Fermi level, and states are counted down to −12 eV. A shell may have gaps between its marks, so its centre is a mean and needn't be a level. Weight in a distant band can pull a mark far out, and the centre too.", "Densities of states are of both spins, and are converged to about 5%, except beside narrow peaks and in dips. Those at the Fermi level are averaged over about 0.1 eV, so beside a steep edge they take in its tail.", "The rest of the states lies in shells that aren't named, such as most elements' outer s, or in no orbital, as between the atoms. Most metals' empty p shells aren't projected on, so their neighbours' counts and shares take in part of that weight.", "These states are calculated without spin–orbit coupling, which would split Au 5d and Pt 5d.", "The remaining notes are on the crystal's structure and ground state.", "The magnetic orders were compared without spin–orbit coupling, which is strong on Pt, and can change which is lowest."], "caution": "The crystal's structure or ground state is in some doubt; see the notes after the results.", "values": {"filled_shells": {"Pd 4d": {"electrons_per_atom": 9.3, "centre_eV": -2.26, "lower_mark_eV": -4.9, "upper_mark_eV": -0.5}, "Pt 5d": {"electrons_per_atom": 9.0, "centre_eV": -2.67, "lower_mark_eV": -5.2, "upper_mark_eV": -0.5}, "Au 5d": {"electrons_per_atom": 9.7, "centre_eV": -4.04, "lower_mark_eV": -5.7, "upper_mark_eV": -1.4}}, "states_at_the_fermi_level_per_eV_per_atom": 0.69, "mean_states_per_eV_per_atom_in_ranges_from_the_fermi_level": {"−1.5 to 0 eV": 1.68, "−0.3 to 0 eV": 1.12, "0 to 0.3 eV": 0.67, "0 to 1.5 eV": 0.35}, "shares_at_the_fermi_level_percent": {"Pd 4d": 58, "Pt 5d": 20, "Au 5d": 10, "the rest": 12}, "states_at_the_fermi_level_per_eV_per_atom_of_its_element": {"Pd 4d": 0.8, "Pt 5d": 1.11, "Au 5d": 0.18}}, "structure": {"cell": {"a": 4.002, "c": 15.883}, "sites": [["Pd", "8g", 0, 0.5, 0.1228], ["Pt", "2a", 0, 0, 0], ["Au", "2b", 0, 0, 0.5], ["Au", "4e", 0, 0, 0.2498]], "relaxed_in": "r²SCAN", "starting_structure": "a calculated one from the Alexandria database"}, "ground_state": {"method": "r²SCAN", "program": "our DFT code", "energy_above_hull_meV_per_atom": 34, "magnetic_order": "ferromagnetic", "kind_of_order_is_decided_in_this_method": false}, "notes_on_the_results": {"notes": ["Within 1.5 eV of the Fermi level the density of states, per eV and atom and averaged over about 0.1 eV, is highest (2.04) at −0.65 eV. Within 1.5 eV of the Fermi level it is lowest (0.22) at +0.60 eV.", "The remaining notes are on the crystal's structure and ground state.", "The magnetic order is undecided, since the lowest states are too close to rank with confidence. DFT often gives a metal weak moments that the real one lacks, so this one's may not be real.", "Spin–orbit coupling takes the ground state's density of states at the Fermi level from 0.69 to 0.94 per eV per atom. So large a change may come from a sharp peak, and is then unreliable.", "Spin–orbit coupling takes the ground state's largest spin moment from 0.33 to 0.15 μB."]}, "run_times": {"this_property": ["Our DFT code, r²SCAN single point with density of states (8 atoms, 9×9×9 k-mesh, 17×17×17 k-mesh for the density of states, spin-polarised): 50 s on 16 vCPUs (AMD EPYC)."]}}